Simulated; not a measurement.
{"formula": "Ac3Ga5SnO14", "space_group": "P321", "property": "electric field gradients and quadrupole couplings", "method": {"name": "r²SCAN", "program": "dft", "known_error": "In our tests on 74 crystals, 83 quadrupole couplings of various elements lay typically 10% from the measured ones, and within 25% four times in five, though small ones can be far off."}, "notes": ["The gradients are for atoms at rest. Vzz is the tensor's principal value of largest size. A coupling is the size of eQVzz/h, for the isotope's tabulated quadrupole moment Q (Stone, IAEA, INDC(NDS)-0833, 2021). A site's number counts its element's sites in the structure's order.", "Spin–orbit coupling is left out, which can move the gradients at and beside Sn. In our tests it moved some heavy elements' by next to nothing, and Bi's in Bi₂Se₃ by over half.", "We haven't compared a gradient at Ac with measurement, so the known error doesn't cover it.", "The remaining notes are on the crystal's structure and ground state.", "The gap in r²SCAN is typically 20 to 30% too narrow, by our tests."], "caution": "Some of these results are doubtful; see the notes after them.", "structure": {"cell": {"a": 8.441, "c": 5.209}, "sites": [["Ga", "2d", "1/3", "2/3", 0.0259], ["Ga", "3e", 0.244, 0, 0], ["Ac", "3f", 0.5716, 0, 0.5], ["Sn", "1b", 0, 0, 0.5], ["O", "2d", "1/3", "2/3", 0.6791], ["O", "6g", 0.0892, 0.8646, 0.7381], ["O", "6g", 0.1542, 0.4571, 0.1842]], "relaxed_in": "r²SCAN", "starting_structure": "a guess, made by putting other elements into another crystal's structure, and relaxing or resizing it with learned potentials"}, "values": {"sites": {"Ga1": {"Vzz_1e21_V_per_m2": -4.93, "asymmetry": 0.0, "Vzz_axis": "along c (towards a neighbouring O)", "isotope": "69Ga", "quadrupole_coupling_size_MHz": 20.4, "highest_NQR_line_MHz": 10.2}, "Ga2": {"Vzz_1e21_V_per_m2": -6.71, "asymmetry": 0.11, "Vzz_axis": "at 25° to its shortest bond (to O)", "isotope": "69Ga", "quadrupole_coupling_size_MHz": 27.7, "highest_NQR_line_MHz": 13.9}, "Ac": {"Vzz_1e21_V_per_m2": 22.5, "asymmetry": 0.31}, "Sn": {"Vzz_1e21_V_per_m2": -4.07, "asymmetry": 0.0}, "O1": {"Vzz_1e21_V_per_m2": 6.38, "asymmetry": 0.0, "isotope": "17O", "quadrupole_coupling_size_MHz": 3.95, "highest_NQR_line_MHz": 1.18}, "O2": {"Vzz_1e21_V_per_m2": 6.54, "asymmetry": 0.86, "isotope": "17O", "quadrupole_coupling_size_MHz": 4.05, "highest_NQR_line_MHz": 1.1}, "O3": {"Vzz_1e21_V_per_m2": 5.24, "asymmetry": 0.72, "isotope": "17O", "quadrupole_coupling_size_MHz": 3.24, "highest_NQR_line_MHz": 0.898}}}, "ground_state": {"method": "r²SCAN", "program": "dft", "energy_above_hull_meV_per_atom": 0, "magnetic_order": "none"}, "notes_on_the_results": {"notes": ["By Löwdin's projections, Ga1's p orbital along the axis of Vzz holds 0.46 electrons, and the two across it 0.43 each on average; Ga2's p orbital along the axis of Vzz holds 0.44 electrons, and the two across it 0.42 each on average. These counts move charge from anions to cations, so they compare only between sites with like neighbours, and to about 0.03 electron. In our tests an imbalance of under 0.2 electron followed the gradient poorly.", "Where the asymmetry is near 1, Vzz's sign and axis say little."]}, "run_times": {"this_property": ["r²SCAN single point with electric field gradients (23 atoms, 175 k-points): 25 s on 16 vCPUs (Intel Xeon).", "r²SCAN single point (23 atoms, 175 k-points): 38 s on 16 vCPUs (Intel Xeon).", "Together these used 17 vCPU-minutes."]}}